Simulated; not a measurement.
{"formula": "Pt7Cu", "space_group": "Fm-3m", "property": "dilute substitutional solute", "of": {"solute": "Sc"}, "method": {"name": "r²SCAN supercell, relaxed in a fixed cell and corrected for its strain", "program": "dft", "known_error": "In pure non-magnetic metals, plain r²SCAN missed 22 measured heats of solution by 0.13 eV on average and up to 0.5, 32 changes of volume by 0.6 Å³ and up to 3.8, with transition metals' the worst, and 18 bindings with a vacancy by 0.07 eV and up to 0.2, and all three heats at saturation were 0.3 to 0.7 eV too high; no compound was checked."}, "notes": ["One atom of Sc took the place of one of Cu or Pt in a supercell of 48 atoms that repeats every 9.6 Å, and the atoms were relaxed in the fixed cell. Each of three unlike sites was calculated.", "An element's sites are numbered in the order in which the structure lists them.", "The values leave out spin–orbit coupling."], "values": {"replaces": "Cu", "heat_of_solution_from_its_element_eV": -4.65, "chemical_potential_of_the_replaced_atom_for_that_heat_from_its_element_eV": -0.66, "heat_of_solution_at_saturation_eV": -0.01, "change_of_volume_Å3_per_solute_atom": 5.2}, "structure": {"cell": {"a": 7.806}, "sites": [["Pt", "4a", 0, 0, 0], ["Pt", "24d", 0, 0.25, 0.25], ["Cu", "4b", 0.5, 0.5, 0.5]], "relaxed_in": "r²SCAN", "starting_structure": "a measured one from the Crystallography Open Database"}, "ground_state": {"method": "r²SCAN", "program": "dft", "energy_above_hull_meV_per_atom": 0, "magnetic_order": "none"}, "notes_on_the_results": {"notes": ["Its heat of solution on Cu is −4.65 eV, counted from hcp Sc (space group P6_3/mmc, ferromagnetic in r²SCAN, unlike the real metal; the moments lower that metal by about 40 meV per Sc atom), so dissolving it gives off heat. That is for the growth of the host that favours the solute most, with a chemical potential, counted from the element at 0 K, of −0.66 eV for Cu, in equilibrium with elemental Pt. The heat would be −3.95 eV on Pt1 and −3.66 eV on Pt2, in the growth that favours each. So those differences needn't be site preferences. The Sc prefers the site of Cu to that of Pt1 by 0.72 eV where the host is grown poorest in Cu, and the site of Cu to that of Pt1 by 0.53 eV where it is poorest in Pt. At saturation the heat on Cu is −0.01 eV, with chemical potentials, counted from the elements at 0 K, of −4.47 eV for Sc and −0.49 eV for Cu, in equilibrium with solid Pt₃Cu from Alexandria and solid ScPt₈ from OQMD. That heat depends on how stable solid Pt₃Cu and solid ScPt₈ really are, for which only a predicted structure was used. With little or no cost even then, it may dissolve far beyond the dilute limit, or form a compound that isn't listed.", "With the Sc on Cu, relaxing moves the nearest atoms: 12 Pt by 0.03 Å outwards. The Sc stays on the site, and as nearest neighbours has 12 Pt at 2.79 Å. By the cell's stress and the host's bulk modulus, each atom of Sc would swell the crystal by 5.2 Å³, or 35% of a mean atom's volume. For the fixed cell's strain, 0.02 eV has been taken off its energy there. The Sc has next to no moment.", "On Pt1 the Sc would change the volume by +2.2 Å³, and has 12 Pt at 2.75 Å. On Pt2 it would change the volume by +2.6 Å³, and has 10 Pt at 2.74 Å and 2 Cu at 2.82 Å.", "No site between the atoms was calculated. Each cell was relaxed again after the Sc had been pushed 0.3 Å off its place, so that no symmetry could hold it. That gained no more than 0.02 eV. A lower form may still have been missed. Zero-point motion and the entropy of vibrations are left out."]}, "run_times": {"this_property": ["Choice of a supercell: 3 s on 16 vCPUs (AMD EPYC).", "r²SCAN single point (8 atoms, 1,296 k-points): 54 s on 4 vCPUs (AMD EPYC).", "r²SCAN single point, 2 runs (8 atoms, 1,296 k-points): 42 s each on 4 vCPUs (AMD EPYC).", "r²SCAN single point, 6 runs (48 atoms): from 36 s (3×3×3 k-mesh, spin-polarised) to 1.8 min (6×6×6 k-mesh) on 16 vCPUs (AMD EPYC), summing to 7.7 min.", "r²SCAN relaxation in a fixed cell, 9 runs (48 atoms, 3×3×3 k-mesh): from 25 s (4 steps) to 83 s (5 steps) on 16 vCPUs (AMD EPYC), summing to 7.2 min.", "Together these used 4.1 vCPU-hours.", "Its runs, timed or not, include those on the perfect crystal, but not any shared ones behind its elements' energies and its competing phases."]}}